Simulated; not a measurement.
{"formula": "Cs2CaIBr3", "space_group": "Immm", "property": "band gap", "method": {"name": "HSE06, without phonons or spin–orbit coupling, but for the values that name the coupling", "program": "dft"}, "notes": ["The change that spin–orbit coupling makes to the gap is from HSE06 made self-consistent with it.", "Coordinates of k are in the reciprocal axes of the conventional cell."], "structure": {"cell": {"a": 5.645, "b": 6.011, "c": 18.017}, "sites": [["Cs", "4i", 0, 0, 0.355], ["Ca", "2a", 0, 0, 0], ["I", "2d", 0.5, 0, 0.5], ["Br", "2b", 0, 0.5, 0.5], ["Br", "4i", 0, 0, 0.1595]], "relaxed_in": "r²SCAN+rVV10", "starting_structure": "a calculated one from the Alexandria database"}, "values": {"band_gap_eV": 5.27, "gap_type": "indirect", "valence_top_at": "zone-boundary point k = (0, 0.5, 0.5)", "conduction_bottom_at": "Γ", "least_direct_gap_eV": 5.39, "least_direct_gap_at": "Γ", "band_gap_with_spin_orbit_eV": 5.09, "least_direct_gap_with_spin_orbit_eV": 5.17}, "ground_state": {"method": "r²SCAN+rVV10", "program": "dft", "energy_above_hull_meV_per_atom": 63, "band_gap_eV": 4.68, "band_gap_with_spin_orbit_eV": 4.53, "magnetic_order": "none"}, "notes_on_the_results": {"on_the_method": {"known_error": "In our tests on ten ionic halides to which it gave 4 to 6 eV, HSE06 was 1.1 to 2.6 eV narrower than the measured band gap."}}, "run_times": {"this_property": ["HSE06 single point with band energies, 2 runs (7 atoms, 15 k-points): 7 s (bands at 2 k-points) and 9 s (bands at 5 k-points) on 16 vCPUs (Intel Xeon).", "HSE06+SOC single point with band energies (7 atoms, 15 k-points, bands at 2 k-points): 53 s on 16 vCPUs (Intel Xeon).", "Together these used 18 vCPU-minutes."]}}